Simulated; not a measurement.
{"formula": "ScUSe3", "space_group": "Cmcm", "property": "Bader charges", "method": {"name": "r²SCAN, with Bader's analysis of the density", "program": "our DFT code", "known_error": "In our tests on over 100 crystals, our DFT code's and VASP's mean charges of an element differed by 0.01 e in the median, and by about 0.3 e at most, in perchlorates, where our DFT code's match a calculation with all the electrons."}, "notes": ["A Bader charge is not an oxidation state: in a salt it's usually smaller, and in an alloy it also counts how the atoms share the space.", "Our own script averages the atoms' charges, and gives any maximum of the density on a bond between two like atoms of a non-metal or metalloid to those atoms.", "Electrons between the atoms, as in an electride, count as an atom's unless the density has a maximum there.", "The values leave out spin–orbit coupling.", "The remaining notes are on the crystal's structure and ground state.", "A partly filled 5f shell has several states in r²SCAN, and a calculation can end in one that is up to 0.1 eV per atom above the lowest, with another gap and another ranking of the magnetic orders.", "The ground state's moments on uranium are the spins alone, without the orbital moments that spin–orbit coupling brings. The real moments on uranium, and their order, may be quite different, or they may vanish.", "r²SCAN puts the filled 5f levels of uranium too high and the empty ones too low, which can close a gap.", "The ground state's band edges weren't searched for again with spin–orbit coupling, so its gap with that may be too wide. The ground state's two gaps alone don't show whether spin–orbit coupling has inverted the bands.", "r²SCAN can give a metal moments that are too large, or that the real one lacks, and can choose the wrong order."], "caution": "The crystal's structure or ground state is in some doubt; see the notes after the results.", "structure": {"cell": {"a": 3.924, "b": 12.783, "c": 9.696}, "sites": [["Sc", "4a", 0, 0, 0], ["U", "4c", 0, 0.2519, 0.25], ["Se", "4c", 0, 0.9204, 0.25], ["Se", "8f", 0, 0.3588, 0.5592]], "relaxed_in": "r²SCAN", "starting_structure": "a calculated one from the Open Quantum Materials Database"}, "values": {"mean_charges_e": {"Sc": 1.78, "U": 1.85, "Se": -1.21}, "mean_basin_volumes_Å3": {"Sc": 10.8, "U": 21.7, "Se": 29.7}}, "ground_state": {"method": "r²SCAN", "program": "our DFT code", "energy_above_hull_meV_per_atom": 0, "magnetic_order": "antiferromagnetic"}, "notes_on_the_results": {"notes": ["The remaining notes are on the crystal's structure and ground state.", "The ground state's bands, in r²SCAN, touch or overlap only slightly, and that functional can close a real gap."]}, "run_times": {"this_property": ["Our DFT code, r²SCAN single point with Bader charges (20 atoms, 216 k-points, spin-polarised): 86 s on 16 vCPUs (Intel Xeon)."]}}